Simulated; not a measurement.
{"formula": "Li2ZnGeO4", "space_group": "Pc", "property": "Pockels effect", "method": {"name": "r²SCAN perturbation theory for χ⁽²⁾, the Raman tensors, the Born charges and the vibrations at Γ, in a clamped cell at 0 K and at low optical frequency", "program": "The DFT code, with our own scripts for combining those by Veithen, Gonze and Ghosez's formula", "known_error": "In our tests on ten bulk crystals with gaps over 1.5 eV in r²SCAN, a main entry was typically 16% from the measured one and 0.6 to 1.3 times it, but three or four times off against films of AlN and GaN, and other entries were rougher."}, "notes": ["r is in Voigt's notation, with x along a, y along b and z normal to both. Symmetry gives the entries that aren't listed, and all change sign in the inverted crystal.", "Each largest value is over all polarisations of the light and directions of the field. The field's sense, which isn't given, is the one that makes r positive, and its parts' signs follow that.", "A field E changes the refractive index n by −n³rE/2.", "The electrons' and the ions' parts are given for the six largest entries only.", "r²SCAN can make the gap of an oxide of Zn far too narrow and the electrons' response too large, as in our tests it made ZnO's d₃₃ three times what Zu et al. (arXiv:2304.14532) measured.", "The remaining notes are on the crystal's structure and ground state.", "The gap in r²SCAN is typically 20 to 30% too narrow, by our tests."], "structure": {"cell": {"a": 5.028, "b": 5.421, "c": 8.069, "beta": 128.33}, "sites": [["Li", "2a", 0, 0.164, 0], ["Li", "2a", 0.2512, 0.3282, 0.7515], ["Zn", "2a", 0.7462, 0.3343, 0.2477], ["Ge", "2a", 0.4946, 0.1682, 0.5003], ["O", "2a", 0.1436, 0.1751, 0.4997], ["O", "2a", 0.3778, 0.3221, 0.2711], ["O", "2a", 0.6083, 0.1386, 0.0005], ["O", "2a", 0.8375, 0.3211, 0.7289]], "relaxed_in": "r²SCAN", "starting_structure": "a calculated one from the Materials Project"}, "values": {"largest_r_pm_per_V": 1.48, "largest_n3r_pm_per_V": 8.2, "largest_n3r_over_the_permittivity_along_the_field_pm_per_V": 1.17, "of_the_largest_r": {"light_polarised": "at θ = 85° from z and φ = 0° from x", "field": "at θ = 82° from z and φ = 0° from x", "electrons_part_pm_per_V": 0.52, "ions_part_pm_per_V": 0.96, "clamped_permittivity_along_the_field": 7.04, "vibrations_that_give_most": [{"frequency_cm-1": 434, "part_pm_per_V": 0.62, "kinetic_energy": "52% on O and 43% on Li"}, {"frequency_cm-1": 715, "part_pm_per_V": 0.37, "kinetic_energy": "85% on O and 15% on Ge"}, {"frequency_cm-1": 453, "part_pm_per_V": 0.33, "kinetic_energy": "49% on O and 46% on Li"}]}, "r_pm_per_V": {"r11": -1.44, "r31": 0.7, "r53": 0.56, "r21": 0.45, "r62": 0.32, "r13": -0.31, "r51": -0.28, "r23": 0.18, "r42": 0.17, "r33": -0.02}, "electrons_parts_pm_per_V": {"r11": -0.5, "r31": 0.22, "r53": 0.21, "r21": 0.01, "r62": 0.01, "r13": -0.14}, "ions_parts_pm_per_V": {"r11": -0.94, "r31": 0.48, "r53": 0.34, "r21": 0.44, "r62": 0.31, "r13": -0.17}, "refractive_indices_for_light_polarised": {"at θ = 1° from z and φ = 0° from x": 1.739, "along a": 1.768, "along b": 1.769}}, "ground_state": {"method": "r²SCAN", "program": "dft", "energy_above_hull_meV_per_atom": 0, "magnetic_order": "none"}, "notes_on_the_results": {"notes": ["The electrons' response keeps r²SCAN's own gap, which is about 3.9 eV on its k-mesh, though a mesh can miss the band edges. The cell is clamped, as above its acoustic resonances, so the part that a piezoelectric strain adds is left out.", "The product n³r is largest for about the same light and field as r.", "The ratio of n³r to the clamped permittivity along the field is largest for about the same light and field as r."]}, "run_times": {"this_property": ["r²SCAN DFPT Raman tensors and χ⁽²⁾ with their ground state (16 atoms, 3×3×3 k-mesh, 90-point k-mesh for the density and further k-points of its own for the field's response): 71 s on 16 vCPUs (Intel Xeon).", "r²SCAN DFPT Γ-point phonons, permittivity and Born charges with their ground state (16 atoms, 54 k-points, further k-points of its own for the field's response): 2.0 min on 4 vCPUs (Intel Xeon 6975P-C).", "Together these used 27 vCPU-minutes."]}}